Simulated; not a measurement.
{"formula": "SrCaGa2Al2", "space_group": "P-3m1", "property": "magnetic ground state among collinear orders", "method": {"name": "r²SCAN", "program": "dft", "known_error": "On metals with no moment on V to Ni or in an f shell in our tests, it told rightly whether a magnet has a net moment or is an antiferromagnet in 4 of 7, gave moments to 7 of 18 that have no magnetic order, and made weak magnets' moments several times too large. Its competing phases and elements may have used any of our builds. Put on one zero, their energies agreed within 0.13 meV per atom in nine of ten, but about one magnetic run in fifty ended in another state."}, "notes": ["The moments are spins alone, and a site's is that within a sphere whose radius is about 0.4 of its atom's shortest bond.", "The polarisation is averaged over about 0.1 eV."], "caution": "Some of these results are doubtful; see the notes after them.", "values": {"magnetic_order": "ferrimagnetic", "kind_of_order_is_decided_in_this_method": true, "net_moment_μB_per_formula_unit": 0.14, "magnetisation_T": 0.011, "site_moments_μB": {"Ga": -0.06, "Al": 0.07}, "spin_polarisation_at_fermi_level_percent": 61, "list_of_orders": [{"order": "weak moments", "energy_meV_per_magnetic_atom": 0}, {"order": "no moments", "energy_meV_per_magnetic_atom": 6.1}]}, "structure": {"cell": {"a": 4.374, "c": 9.08}, "sites": [["Sr", "1a", 0, 0, 0], ["Ca", "1b", 0, 0, 0.5], ["Ga", "2d", "1/3", "2/3", 0.264], ["Al", "2d", "1/3", "2/3", 0.7364]], "relaxed_in": "r²SCAN", "starting_structure": "a calculated one from the Alexandria database"}, "ground_state": {"method": "r²SCAN", "program": "dft", "energy_above_hull_meV_per_atom": 31}, "notes_on_the_results": {"notes": ["By their coarse meshes of k-points, the list's energies can be several meV off.", "Spins are opposed in all of the Al–Ga pairs at 2.53 Å. DFT often gives a metal weak moments that the real one lacks, so this one's may not be real.", "This is the lowest state found from two collinear starts. The list's distances and energies, per Ga or Al atom, are from rougher runs with fewer k-points, on the structure relaxed from parallel spins. With the two compared states relaxed and with the full k-points, the best other state whose large spins aren't parallel, which has no moments, lies 8.4 meV per Ga or Al atom higher."]}}